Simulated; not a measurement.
{"formula": "PdTiO4", "space_group": "I4_1md", "property": "electric field gradients and quadrupole couplings", "method": {"name": "r²SCAN", "program": "dft", "known_error": "In our tests on 74 crystals, 83 quadrupole couplings of various elements lay typically 10% from the measured ones, and within 25% four times in five, though small ones can be far off."}, "notes": ["The gradients are for atoms at rest. Vzz is the tensor's principal value of largest size. A coupling is the size of eQVzz/h, for the isotope's tabulated quadrupole moment Q (Stone, IAEA, INDC(NDS)-0833, 2021). A site's number counts its element's sites in the structure's order."], "caution": "Some of these results are doubtful; see the notes after them.", "values": {"sites": {"Pd": {"Vzz_1e21_V_per_m2": null}, "Ti": {"Vzz_1e21_V_per_m2": -2.88, "asymmetry": 0.6, "Vzz_axis": "along c", "isotope": "49Ti", "quadrupole_coupling_size_MHz": 17.2, "highest_NQR_line_MHz": 3.55}, "O1": {"Vzz_1e21_V_per_m2": 11.2, "asymmetry": 0.47, "isotope": "17O", "quadrupole_coupling_size_MHz": 6.93, "highest_NQR_line_MHz": 2.0}, "O2": {"Vzz_1e21_V_per_m2": -13.6, "asymmetry": 0.89, "isotope": "17O", "quadrupole_coupling_size_MHz": 8.44, "highest_NQR_line_MHz": 2.27}}}, "structure": {"cell": {"a": 6.477, "c": 6.044}, "sites": [["Pd", "4a", 0, 0, 0], ["Ti", "4a", 0, 0, 0.4919], ["O", "8b", 0, 0.305, 0.5038], ["O", "8b", 0, 0.306, 0.99]], "relaxed_in": "r²SCAN", "starting_structure": "a calculated one from the Alexandria database"}, "ground_state": {"method": "r²SCAN", "program": "dft", "energy_above_hull_meV_per_atom": 27, "magnetic_order": "none"}, "notes_on_the_results": {"notes": ["In 10²¹ V/m², Vzz comes out as +3.16 (asymmetry 0.47) at Pd. That isn't given as a value, since it's what is left of large parts that cancel, on which our codes have disagreed.", "Where the asymmetry is near 1, Vzz's sign and axis say little.", "The remaining notes are on the crystal's structure and ground state.", "In our tests on compounds of Rh, Ir, Pd, Pt or Au with oxygen or a halogen, so narrow a gap in r²SCAN was typically 45 to 65% narrower than HSE06's, which may itself be too wide."]}, "run_times": {"this_property": ["r²SCAN single point with electric field gradients (12 atoms, 7×7×7 k-mesh): 9 s on 4 vCPUs (AMD EPYC)."]}}